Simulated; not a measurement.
{"formula": "Sr2WO5", "space_group": "Pnma", "property": "Raman spectrum", "method": {"name": "harmonic modes at Γ, from force constants, Born charges and Raman tensors by perturbation theory in r²SCAN, with Placzek's formula for a powder's areas at 532 nm and 300 K, off resonance", "program": "The DFT code, with our own scripts for the modes, their symmetries and their areas", "known_error": "In our tests on 40 insulators, half of 110 measured Raman lines were met within 1.4%, and nine in ten within 7%; none of those crystals had an imaginary mode at Γ."}, "notes": ["Strongest means of largest area. Widths aren't calculated, and a narrow line may stand taller.", "Only a few kinds of bond are examined in naming a mode's motion, so it may also stretch others.", "Wavevectors q are in the reciprocal axes of the conventional cell.", "The values leave out spin–orbit coupling.", "The remaining notes are on the crystal's structure and ground state.", "A real form can lie above another if it is made at high pressure or temperature. DFT can also misrank two forms, as r²SCAN puts rutile above anatase, and hcp Co above bcc.", "In a wide-gap oxide of Ti, V, Nb, Ta, Mo or W, the gap in r²SCAN is typically 0 to 15% below the measured edge of absorption, by our tests."], "caution": "Some of these results are doubtful; see the notes after them.", "values": {"lines_allowed_by_symmetry": 42, "strongest_line_cm-1": null, "strongest_line_percent_of_area": null, "strongest_line_efficiency_1e-9_per_cm_per_sr": null, "total_efficiency_1e-9_per_cm_per_sr": null, "lines": [{"frequency_cm-1": 64, "symmetry": "B2g", "area_percent_of_strongest": null, "kinetic_energy_and_motion": "Sr 85%"}, {"frequency_cm-1": 66, "symmetry": "Ag", "area_percent_of_strongest": null, "kinetic_energy_and_motion": "Sr 83%"}, {"frequency_cm-1": 77, "symmetry": "B3g", "area_percent_of_strongest": null, "kinetic_energy_and_motion": "Sr 66%, W 22%"}, {"frequency_cm-1": 80, "symmetry": "Ag", "area_percent_of_strongest": null, "kinetic_energy_and_motion": "Sr 94%"}, {"frequency_cm-1": 86, "symmetry": "B2g", "area_percent_of_strongest": null, "kinetic_energy_and_motion": "Sr 38%, O 35%, W 26%"}, {"frequency_cm-1": 91, "symmetry": "B1g", "area_percent_of_strongest": null, "kinetic_energy_and_motion": "Sr 96%"}, {"frequency_cm-1": 94, "symmetry": "B1g", "area_percent_of_strongest": null, "kinetic_energy_and_motion": "Sr 49%, W 38%"}, {"frequency_cm-1": 104, "symmetry": "B3g", "area_percent_of_strongest": null, "kinetic_energy_and_motion": "Sr 59%, O 34%"}, {"frequency_cm-1": 119, "symmetry": "Ag", "area_percent_of_strongest": null, "kinetic_energy_and_motion": "Sr 47%, W 36%, O 18%"}, {"frequency_cm-1": 130, "symmetry": "B3g", "area_percent_of_strongest": null, "kinetic_energy_and_motion": "Sr 57%, O 42%"}, {"frequency_cm-1": 133, "symmetry": "Ag", "area_percent_of_strongest": null, "kinetic_energy_and_motion": "Sr 70%, W 25%"}, {"frequency_cm-1": 133, "symmetry": "B1g", "area_percent_of_strongest": null, "kinetic_energy_and_motion": "O 80%, Sr 19%"}, {"frequency_cm-1": 134, "symmetry": "B2g", "area_percent_of_strongest": null, "kinetic_energy_and_motion": "Sr 74%, W 20%"}, {"frequency_cm-1": 146, "symmetry": "Ag", "area_percent_of_strongest": null, "kinetic_energy_and_motion": "Sr 54%, O 24%, W 22%"}, {"frequency_cm-1": 153, "symmetry": "B2g", "area_percent_of_strongest": null, "kinetic_energy_and_motion": "W 49%, Sr 40%"}, {"frequency_cm-1": 163, "symmetry": "B1g", "area_percent_of_strongest": null, "kinetic_energy_and_motion": "O 47%, Sr 26%, W 26%"}, {"frequency_cm-1": 167, "symmetry": "B3g", "area_percent_of_strongest": null, "kinetic_energy_and_motion": "O 57%, W 37%"}, {"frequency_cm-1": 173, "symmetry": "B2g", "area_percent_of_strongest": null, "kinetic_energy_and_motion": "Sr 84%"}, {"frequency_cm-1": 206, "symmetry": "Ag", "area_percent_of_strongest": null, "kinetic_energy_and_motion": "W 47%, Sr 43%"}, {"frequency_cm-1": 215, "symmetry": "B2g", "area_percent_of_strongest": null, "kinetic_energy_and_motion": "Sr 61%, W 27%"}, {"frequency_cm-1": 240, "symmetry": "B3g", "area_percent_of_strongest": null, "kinetic_energy_and_motion": "O 85%"}, {"frequency_cm-1": 248, "symmetry": "B1g", "area_percent_of_strongest": null, "kinetic_energy_and_motion": "O 94%"}, {"frequency_cm-1": 277, "symmetry": "B2g", "area_percent_of_strongest": null, "kinetic_energy_and_motion": "O 61%, W 29%"}, {"frequency_cm-1": 283, "symmetry": "Ag", "area_percent_of_strongest": null, "kinetic_energy_and_motion": "O 68%, W 26%"}, {"frequency_cm-1": 327, "symmetry": "Ag", "area_percent_of_strongest": null, "kinetic_energy_and_motion": "O 95%"}, {"frequency_cm-1": 328, "symmetry": "B1g", "area_percent_of_strongest": null, "kinetic_energy_and_motion": "O 71%, W 22%"}, {"frequency_cm-1": 336, "symmetry": "B3g", "area_percent_of_strongest": null, "kinetic_energy_and_motion": "O 79%, W 19%"}, {"frequency_cm-1": 351, "symmetry": "B2g", "area_percent_of_strongest": null, "kinetic_energy_and_motion": "O 98%"}, {"frequency_cm-1": 359, "symmetry": "B3g", "area_percent_of_strongest": null, "kinetic_energy_and_motion": "O 99%"}, {"frequency_cm-1": 367, "symmetry": "B1g", "area_percent_of_strongest": null, "kinetic_energy_and_motion": "O 100%"}, {"frequency_cm-1": 409, "symmetry": "Ag", "area_percent_of_strongest": null, "kinetic_energy_and_motion": "O 92%"}, {"frequency_cm-1": 429, "symmetry": "B2g", "area_percent_of_strongest": null, "kinetic_energy_and_motion": "O 90%"}, {"frequency_cm-1": 433, "symmetry": "Ag", "area_percent_of_strongest": null, "kinetic_energy_and_motion": "O 95%"}, {"frequency_cm-1": 448, "symmetry": "B2g", "area_percent_of_strongest": null, "kinetic_energy_and_motion": "O 96%"}, {"frequency_cm-1": 575, "symmetry": "Ag", "area_percent_of_strongest": null, "kinetic_energy_and_motion": "O 95%; stretches W–O"}, {"frequency_cm-1": 576, "symmetry": "B2g", "area_percent_of_strongest": null, "kinetic_energy_and_motion": "O 95%; stretches W–O"}, {"frequency_cm-1": 690, "symmetry": "Ag", "area_percent_of_strongest": null, "kinetic_energy_and_motion": "O 94%; stretches W–O"}, {"frequency_cm-1": 707, "symmetry": "B1g", "area_percent_of_strongest": null, "kinetic_energy_and_motion": "O 92%; stretches W–O"}, {"frequency_cm-1": 708, "symmetry": "B3g", "area_percent_of_strongest": null, "kinetic_energy_and_motion": "O 92%; stretches W–O"}, {"frequency_cm-1": 752, "symmetry": "B2g", "area_percent_of_strongest": null, "kinetic_energy_and_motion": "O 94%; stretches W–O"}, {"frequency_cm-1": 845, "symmetry": "Ag", "area_percent_of_strongest": null, "kinetic_energy_and_motion": "O 98%; stretches W–O"}, {"frequency_cm-1": 850, "symmetry": "B2g", "area_percent_of_strongest": null, "kinetic_energy_and_motion": "O 97%; stretches W–O"}], "optical_modes_by_where_symmetry_allows_them": {"Raman": "13Ag + 8B1g + 13B2g + 8B3g", "infrared": "15B1u + 10B2u + 15B3u", "neither Raman nor infrared": "11Au"}, "mean_electronic_permittivity": 4.09}, "structure": {"cell": {"a": 7.21, "b": 5.548, "c": 10.946}, "sites": [["Sr", "4c", 0.021, 0.25, 0.2166], ["Sr", "4c", 0.3173, 0.25, 0.9149], ["W", "4c", 0.3124, 0.25, 0.5644], ["O", "4a", 0, 0, 0], ["O", "4c", 0.227, 0.25, 0.3955], ["O", "4c", 0.4594, 0.25, 0.7042], ["O", "8d", 0.1605, 0.002, 0.61]], "relaxed_in": "r²SCAN", "starting_structure": "a calculated one from the Materials Project"}, "ground_state": {"method": "r²SCAN", "program": "dft", "energy_above_hull_meV_per_atom": 13, "magnetic_order": "none"}, "notes_on_the_results": {"notes": ["By the unsettled areas, the line of largest area, at 845 cm⁻¹ and of symmetry Ag, has an efficiency of 448 × 10⁻⁹ per cm and steradian, and 39% of the area of all the lines. Together, they have 1157 × 10⁻⁹ per cm and steradian.", "No strongest line or area counts as a value, since the structure is unstable as calculated.", "In the vibration at 845 cm⁻¹, with the largest move of an atom taken as 0.1 Å, the first-order changes of length include −0.01 to +0.10 Å for W–O (1.83 to 2.06 Å long, and changing most at 1.83) and −0.09 to 0.00 Å for Sr–O (2.45 to 2.93 Å long, and changing most at 2.70).", "An imaginary frequency means that in r²SCAN the crystal would distort along that vibration. Moving the atoms along the vibration at 74i cm⁻¹ would lower the space group to P2_12_12_1.", "An imaginary mode, Au at 74i cm⁻¹, isn't Raman-active, and so isn't among the lines.", "Its harmonic spectrum, by frozen waves, has a mode of 89i cm⁻¹ at q = (1/2, 0, 1/2), so the crystal may distort at 0 K, and all of this is for the undistorted structure.", "The remaining notes are on the crystal's structure and ground state.", "The crystal lies 13 meV per atom above another structure of this formula, one from our own calculations in space group C2/m."]}, "run_times": {"this_property": ["r²SCAN DFPT Γ-point phonons, permittivity and Born charges with their ground state (32 atoms, 24 k-points, further k-points of its own for the field's response): 2.1 min on 16 vCPUs (AMD EPYC).", "r²SCAN DFPT Raman tensors and χ⁽²⁾ with their ground state (32 atoms, 18 k-points, 60-point k-mesh for the density and further k-points of its own for the field's response): 4.3 min on 16 vCPUs (AMD EPYC).", "Together these used 1.7 vCPU-hours."]}}